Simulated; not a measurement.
{"material": "Pd5AgP", "structure_type": "space group P4/mmm", "space_group": "P4/mmm (123)", "method": "Plane-wave PAW DFT, on a perfect, fully ordered crystal. r²SCAN, PBEsol and RPBE each relaxed it at 0 K within its space group, and searched its primitive cell for a lower electronic or magnetic state. Each keeps its own lattice. The main method is r²SCAN, whose lattice and moments any further method takes, with no such search. Spin–orbit coupling is left out unless it's named. Each film or square line is a flawless single crystal at 295 K, with the bulk's bands, and with walls that are assumed to scatter every electron diffusely. Grain boundaries, liners, surface states and confinement are left out, so the narrowest widths only show that model's limit. It's solved in the relaxation-time approximation, in which each state takes the transport time of the nearest patch of the Fermi surface in the bulk's full Boltzmann solution for scattering by phonons. A mean is over 192 evenly spread orientations, as for long grains in series.", "lab_check": "This model passed its lab check on elemental metals' films. With diffuse faces the main method differed from 16 measured rises in resistivity of thin single-crystal films, of 6 elemental metals and nearly all from one laboratory, by 39% on average (12 too low), where our limit for passing is 50%, and gave about half of the one magnet's. It differed from 12 less certain values by a factor of 1.5 on average. An earlier study of this model missed a stricter limit on more films. Lines are unchecked. No compound has a firm check.", "conventional_cell_by_method": {"r²SCAN": {"a_A": 3.9302, "c_A": 6.9246}, "PBEsol": {"a_A": 3.9016, "c_A": 6.8472}, "RPBE": {"a_A": 3.9978, "c_A": 7.0477}}, "primitive_cell_in_r²SCAN": {"vectors_A": [[3.9302, 0.0, 0.0], [0.0, 3.9302, 0.0], [0.0, 0.0, 6.9246]], "fractional_sites": [["Pd", 0.0, 0.0, 0.0], ["Pd", 0.0, 0.5, 0.2994], ["Pd", 0.5, 0.0, 0.2994], ["Pd", 0.0, 0.5, 0.7006], ["Pd", 0.5, 0.0, 0.7006], ["Ag", 0.5, 0.5, 0.0], ["P", 0.0, 0.0, 0.5]]}, "largest_difference_from_a_fuller_solution_on_the_Cartesian_axes_at_5_to_20_nm_percent": {"r²SCAN": 1.0, "PBEsol": 1.0, "RPBE": 1.1, "r²SCAN with spin–orbit coupling": 0.8}, "widths_nm": [2, 3, 4, 5, 7, 10, 15, 20, 30, 50], "mean_resistivity_uohm_cm": {"r²SCAN": {"bulk": 9.45, "film": [36.8, 28.8, 24.5, 21.8, 18.5, 15.9, 13.8, 12.7, 11.5, 10.6], "line": [73.7, 52.7, 42.1, 35.6, 28.2, 22.5, 18.0, 15.8, 13.6, 11.8]}, "PBEsol": {"bulk": 9.31, "film": [34.9, 27.4, 23.3, 20.8, 17.7, 15.3, 13.3, 12.3, 11.2, 10.4], "line": [68.6, 49.2, 39.4, 33.5, 26.6, 21.4, 17.3, 15.2, 13.1, 11.5]}, "RPBE": {"bulk": 11.3, "film": [40.3, 31.7, 27.1, 24.2, 20.7, 18.0, 15.7, 14.6, 13.4, 12.5], "line": [78.1, 56.2, 45.1, 38.4, 30.6, 24.7, 20.1, 17.8, 15.5, 13.7]}, "r²SCAN with spin–orbit coupling": {"bulk": 9.94, "film": [37.9, 29.7, 25.3, 22.5, 19.2, 16.5, 14.3, 13.2, 12.1, 11.2], "line": [75.3, 53.9, 43.1, 36.6, 29.0, 23.2, 18.7, 16.4, 14.1, 12.4]}}, "least_and_most_of_the_orientations_tried_in_r²SCAN_uohm_cm": {"film": {"5 nm": [17.8, 25.3], "10 nm": [13.8, 18.2], "20 nm": [11.4, 14.3]}, "line": {"5 nm": [31.2, 38.3], "10 nm": [20.4, 24.4], "20 nm": [14.6, 17.5]}}, "by_top_face_in_r²SCAN_uohm_cm": {"(001), with the current along [100]": {"film": {"5 nm": 20.2, "10 nm": 15.0, "20 nm": 11.9}, "line": {"5 nm": 32.9, "10 nm": 20.8, "20 nm": 14.6}}, "(001), with the current at right angles to [100]": {"film": {"5 nm": 20.2, "10 nm": 15.0, "20 nm": 11.9}, "line": {"5 nm": 32.9, "10 nm": 20.8, "20 nm": 14.6}}, "(100), with the current along [010]": {"film": {"5 nm": 17.8, "10 nm": 13.8, "20 nm": 11.4}, "line": {"5 nm": 32.9, "10 nm": 20.8, "20 nm": 14.6}}, "(100), with the current at right angles to [010]": {"film": {"5 nm": 21.2, "10 nm": 16.5, "20 nm": 13.7}, "line": {"5 nm": 37.3, "10 nm": 24.2, "20 nm": 17.3}}, "(110), with the current along [1-10]": {"film": {"5 nm": 25.3, "10 nm": 17.3, "20 nm": 13.0}, "line": {"5 nm": 36.1, "10 nm": 22.6, "20 nm": 15.6}}, "(110), with the current at right angles to [1-10]": {"film": {"5 nm": 25.2, "10 nm": 18.2, "20 nm": 14.3}, "line": {"5 nm": 37.5, "10 nm": 24.4, "20 nm": 17.5}}, "(101), with the current along [010]": {"film": {"5 nm": 20.3, "10 nm": 14.7, "20 nm": 11.8}, "line": {"5 nm": 33.1, "10 nm": 21.0, "20 nm": 14.7}}, "(101), with the current at right angles to [010]": {"film": {"5 nm": 23.4, "10 nm": 17.0, "20 nm": 13.5}, "line": {"5 nm": 35.4, "10 nm": 22.9, "20 nm": 16.4}}, "(111), with the current along [1-10]": {"film": {"5 nm": 23.4, "10 nm": 16.5, "20 nm": 12.7}, "line": {"5 nm": 36.1, "10 nm": 22.6, "20 nm": 15.6}}, "(111), with the current at right angles to [1-10]": {"film": {"5 nm": 23.1, "10 nm": 16.9, "20 nm": 13.6}, "line": {"5 nm": 37.5, "10 nm": 24.0, "20 nm": 17.1}}}, "mean_resistivity_of_a_10_nm_line": {"range_across_methods_as_percent_of_their_mean": 15.0, "over_copper's_in_the_same_functional": {"r²SCAN": 2.77, "PBEsol": 2.66, "RPBE": 2.85, "r²SCAN with spin–orbit coupling": 2.86}}, "mean_resistivity_of_a_5_nm_line": {"range_across_methods_as_percent_of_their_mean": 14.0, "over_copper's_in_the_same_functional": {"r²SCAN": 2.45, "PBEsol": 2.33, "RPBE": 2.49, "r²SCAN with spin–orbit coupling": 2.52}}, "run_times": ["r²SCAN relaxation of the crystal, with a search for lower electronic states, in the DFT code (7 atoms): 68 s on 32 vCPUs (Intel Xeon).", "PBEsol relaxation of the crystal, with a search for lower electronic states, in the DFT code (7 atoms): 37 s on 32 vCPUs (AMD EPYC).", "RPBE relaxation of the crystal, with a search for lower electronic states, in the DFT code (7 atoms): 41 s on 32 vCPUs (AMD EPYC).", "r²SCAN phonons and phonon-limited resistivity, in the DFT code (7 atoms): 1,727 s on 32 vCPUs (AMD EPYC 9755).", "PBEsol phonons and phonon-limited resistivity, in the DFT code (7 atoms): 1,114 s on 32 vCPUs (Intel Xeon).", "RPBE phonons and phonon-limited resistivity, in the DFT code (7 atoms): 1,020 s on 32 vCPUs (Intel Xeon).", "r²SCAN with spin–orbit coupling phonons and phonon-limited resistivity, in the DFT code (7 atoms): 8,582 s on 32 vCPUs (Intel Xeon)."]}